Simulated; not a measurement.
{"formula": "SrHfO3", "space_group": "I4/mcm", "property": "point defect", "of": {"defect": "interstitial Hf"}, "method": {"name": "r²SCAN supercell at one k-point, searched from several starting structures in PBEsol, corrected for its size, and set against HSE06's band edges", "program": "VASP 6.6.1, with our DFT code for the band edges and the permittivity, and pydefect 0.10.1 for the correction", "known_error": "This sort of defect wasn't checked systematically, but donors' levels deeper than 0.1 eV were 0.4 eV from measured ones on average, and anion vacancies' 0.6 eV; formation energies were 0.5 eV off for Schottky and Frenkel pairs, nearly all in halides, and a like calculation of neutral oxygen vacancies was 0.8 eV off."}, "notes": ["Charges from +4 to −4 were calculated, in a supercell of 60 atoms whose images lie 10.0 Å apart. There, at one mean-value k-point, away from Γ, VASP relaxed 21 defect structures with PBEsol, and then, with r²SCAN, the best at each charge that the defect held. A relaxation stops, often at its first step in the second functional, once it is predicted to gain under 4 meV more in the first or 8 meV in the second, and that gain is counted. One that runs out of steps may have up to 50 meV left. The size correction (after Kumagai and Oba) uses a static permittivity of 26 to 38 by axis.", "The band edges are HSE06's, by our DFT code, 5.7 eV apart. Aligned by the mean electrostatic potential, HSE06's valence-band top lies 0.71 eV below r²SCAN's, and its conduction-band bottom 0.36 eV above r²SCAN's, whose gap is 4.66 eV with the supercell's settings. These values leave out spin–orbit coupling, which narrows the ground state's gap by 0.12 eV. Unless it is said below, a deep level stays put while those edges move, so its depth changes by that edge's shift.", "Each charge's spin was chosen in PBEsol, at a k-point that splits degenerate levels, so a higher one may be the true one. Only its likeliest places were calculated, so a lower one may have been missed. Only the nearest neighbours are listed, so longer bonds may be left out.", "The remaining notes are on the crystal's structure and ground state.", "A real form can lie above another if it is made at high pressure or temperature. DFT can also misrank two forms, as r²SCAN puts rutile above anatase, and hcp Co above bcc.", "The gap in r²SCAN is typically 20 to 30% too narrow, by our tests.", "With spin–orbit coupling a gap in r²SCAN is usually too narrow, so it needn't be nearer the real one than the gap without."], "caution": "Some of these results are doubtful; see the notes after them.", "values": {"stable_charges": null, "transition_levels": null, "formation_energy_with_fermi_level_at_valence_band_top_eV": null, "formation_energy_with_fermi_level_in_mid_gap_eV": null}, "structure": {"cell": {"a": 5.742, "c": 8.295}, "sites": [["Sr", "4b", 0, 0.5, 0.25], ["Hf", "4c", 0, 0, 0], ["O", "4a", 0, 0, 0.25], ["O", "8h", 0.1958, 0.6958, 0]], "relaxed_in": "r²SCAN", "starting_structure": "a calculated one from the Materials Project"}, "ground_state": {"method": "r²SCAN", "program": "our DFT code", "energy_above_hull_meV_per_atom": 7, "magnetic_order": "none"}, "notes_on_the_results": {"notes": ["The perfect crystal gains by a distortion that a defect or a carrier set off in another calculation, so it is probably unstable at 0 K, and these numbers are for the undistorted form.", "The defect's levels aren't settled, since at a charge of +4 and +3 the whole cell rearranged. Started from the same rearrangement, the perfect supercell gains nothing that matters in PBEsol, so the rearrangement is the defect's own, and reaches too far for this cell.", "The study goes on without counting those runs of the defect, so none of the numbers below is settled. That leaves no calculated state at a charge of +4 and +3, though one there may be stable. It may lie far lower, so any formation energy below may be far too high, and any charge beyond those that were calculated is a guess. As the Fermi level rises through the gap, the defect's charge goes from +2 to 0, then −1, then −2. (+2/0) lies 4.78 eV above the valence-band top and 0.95 eV below the conduction-band bottom. It takes more than one electron at once, but there the charge +1 lies 0.02 eV higher, so near that a negative U isn't shown. (0/−1) lies 5.37 eV above the valence-band top and 0.35 eV below the conduction-band bottom. (−1/−2) lies 5.47 eV above the valence-band top and 0.25 eV below the conduction-band bottom.", "At a charge of +2, it has 4 O at 2.04 Å, and 2 Sr atoms have moved 0.8 Å away from it. At a charge of 0, it has 4 O at 2.17 to 2.19 Å, and 2 Sr atoms have moved 0.8 Å away from it. At a charge of −1, with one unpaired electron and 46% of the atoms' spin on one Hf, it has 4 O at 2.20 to 2.25 Å, and 2 Sr atoms have moved 0.8 Å away from it. At a charge of −2, with two unpaired electrons and 49% of the atoms' spin on one Hf, it has 4 O at 2.28 Å and 1 Sr at 2.76 Å, and 2 Sr atoms have moved 0.8 Å away from it.", "Formation energy, not settled: 3.71 eV with the Fermi level in mid-gap (−2.02 eV at the valence-band top and 6.93 eV at the conduction-band bottom), under the conditions of growth that favour the defect most, with a chemical potential, counted from the element at 0 K, of 0.00 eV for Hf, in equilibrium with elemental Hf. Under the conditions that favour it least, it costs 10.07 eV more. Where the energy is below zero, the defect would form until it had moved the Fermi level.", "At a charge of 0 the defect can capture a hole from the valence-band top, which frees 4.76 eV. Its luminescence isn't settled, since its levels aren't, so these numbers are only for information. The atoms then move, by 2.1 amu^½ Å in mass-weighted distance, and give 0.80 eV to phonons, so the emission peaks at 3.96 eV. Of that relaxation, 0.40 eV is the correction for the cell's size, mostly for the ions' polarisation beyond it. The motion and its forces are only those within the cell. By the forces that set off that motion, the phonons' mean energy is 57 meV, and so the Huang–Rhys factor is 14. That makes the band 0.50 eV wide at half its height in the cold, and 0.56 eV at 300 K. The two states' parabolas cross 4.9 eV up, which is the classical barrier to capture without light. Any error in HSE06's gap passes into these energies. This capture is at the level (+1/0), 4.76 eV above the valence-band top and 0.97 eV below the conduction-band bottom. That isn't among the levels above, since the state at a charge of +1 misses being stable by 0.02 eV where it comes nearest. In that state, with one unpaired electron and 40% of the atoms' spin on one Hf, it has 4 O at 2.11 Å, and 2 Sr atoms have moved 0.8 Å away from it.", "At a charge of +4 and 0 at least one starting structure didn't settle, or rearranged the whole cell, and is left out. Where Hf has a partly filled d or f shell, its levels are less sure, since r²SCAN misplaces such a shell. That near the conduction-band bottom, and at so high a charge, (−1/−2) may not lie in the gap at all, given the error of the correction for the cell's size.", "These further numbers aren't settled. States at a charge of +4 and +3 aren't counted, since the whole cell rearranged. If they are counted, then by r²SCAN's own states, at +4, +3, +2, +1, 0, −1, −2, −3 and −4, (+4/+2) lies 1.63 eV below the conduction-band bottom, and the uncounted state at a charge of +3 misses being stable by 0.06 eV. The formation energy in mid-gap is then 1.24 eV, under the conditions of growth that favour the defect most.", "The remaining notes are on the crystal's structure and ground state.", "The crystal lies 7 meV per atom above another structure of this formula, one from the Materials Project in space group Pnma."]}, "run_times": {"this_property": ["Our DFT code, HSE06 single point with band energies (10 atoms, 75 k-points, bands at 2 k-points): 29 s on 16 vCPUs (AMD EPYC).", "Our DFT code, r²SCAN single point with band energies (10 atoms, 5×5×5 k-mesh, bands at 4 k-points): 9 s on 4 vCPUs (AMD EPYC).", "Our DFT code, r²SCAN DFPT Γ-point phonons, permittivity and Born charges with their ground state (10 atoms, 75 k-points, further k-points of its own for the field's response): 50 s on 4 vCPUs (Intel Xeon 6975P-C).", "pydefect, finite-size charge corrections, 30 runs: 1 to 3 s each on 4 vCPUs, summing to 67 s.", "Its runs, timed or not, include those on the perfect crystal, and any on an element, but not those behind its hull of competing phases."]}}